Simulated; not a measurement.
{"formula": "CaIrAl6", "space_group": "P4/mmm", "property": "orbital make-up of the electronic states", "method": {"name": "r²SCAN, with Löwdin's projections of the states", "program": "our DFT code", "known_error": "In our tests on 61 crystals, our DFT code and VASP agreed within 0.05 eV on a centre and 1 point on a share nine times in ten, but another choice of orbitals often changes a share by 10 to 60% of itself, and typically moves a centre by 0.1 eV, or by 0.3 for an early metal's d and 0.7 for a metal's p."}, "notes": ["Our DFT code projects the states on free atoms' orbitals, made orthogonal by Löwdin's method, and our own script averages over energy, so counts and shares are approximate.", "A shell's centre is the mean energy of the middle 80% of its filled states, over all its element's atoms, and its marks are the means around their 10% and 90% points. Its count includes its share of the bonds, so a formally empty shell has one too.", "Energies are from the Fermi level, and states are counted down to −12 eV, or −17 for Al 3p. A shell may have gaps between its marks, so its centre is a mean and needn't be a level. Weight in a distant band can pull a mark far out, and the centre too.", "Densities of states are of both spins, and are converged to about 5%, except beside narrow peaks and in dips. Those at the Fermi level are averaged over about 0.1 eV, so beside a steep edge they take in its tail.", "The rest of the states lies in shells that aren't named, such as most elements' outer s, or in no orbital, as between the atoms. Most metals' empty p shells aren't projected on, so their neighbours' counts and shares take in part of that weight.", "The empty d shell of Ca is projected on for the shares, and not for the counts.", "The d shell of Ca is wide enough to take in part of the neighbours' states, so its weight at the Fermi level can be too high.", "These states are calculated without spin–orbit coupling, which would split Ir 5d."], "structure": {"cell": {"a": 4.216, "c": 8.663}, "sites": [["Ca", "1a", 0, 0, 0], ["Ir", "1b", 0, 0, 0.5], ["Al", "2h", 0.5, 0.5, 0.146], ["Al", "4i", 0, 0.5, 0.3397]], "relaxed_in": "r²SCAN", "starting_structure": "a calculated one from the Alexandria database"}, "values": {"filled_shells": {"Ir 5d": {"electrons_per_atom": 8.3, "centre_eV": -3.2, "lower_mark_eV": -5.0, "upper_mark_eV": -1.3}, "Al 3p": {"electrons_per_atom": 2.3, "centre_eV": -3.21, "lower_mark_eV": -7.2, "upper_mark_eV": -0.6}}, "states_at_the_fermi_level_per_eV_per_atom": 0.33, "mean_states_per_eV_per_atom_in_ranges_from_the_fermi_level": {"−1.5 to 0 eV": 0.47, "−0.3 to 0 eV": 0.34, "0 to 0.3 eV": 0.35, "0 to 1.5 eV": 0.24}, "shares_at_the_fermi_level_percent": {"Al 3p": 67, "Ir 5d": 10, "Ca 3d": 10, "the rest": 13}, "states_at_the_fermi_level_per_eV_per_atom_of_its_element": {"Ca 3d": 0.26, "Ir 5d": 0.27, "Al 3p": 0.29}}, "ground_state": {"method": "r²SCAN", "program": "our DFT code", "energy_above_hull_meV_per_atom": 72, "magnetic_order": "none"}, "notes_on_the_results": {"notes": ["Within 1.5 eV of the Fermi level the density of states, per eV and atom and averaged over about 0.1 eV, is highest (0.60) at −1.00 eV. Within 1.5 eV of the Fermi level it is lowest (0.15) at +1.10 eV."]}, "run_times": {"this_property": ["Our DFT code, r²SCAN single point with density of states, 2 runs (8 atoms, 324 k-points, 2,048-point k-mesh for the density of states): 4 s each on 16 vCPUs (AMD EPYC).", "Of these, the runs added for the analysis of the shells (methods run: r²SCAN) used 64 vCPU-seconds.", "Of these, the runs added for the analysis of the Fermi level (methods run: r²SCAN) used 64 vCPU-seconds.", "A calculation may also rest on runs that weren't added for it."]}}